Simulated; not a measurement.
{"formula": "La3Fe2Sn4", "space_group": "C2/m", "property": "orbital make-up of the electronic states", "method": {"name": "r²SCAN, with Löwdin's projections of the states", "program": "our DFT code", "known_error": "In our tests on 61 crystals, our DFT code and VASP agreed within 0.05 eV on a centre and 1 point on a share nine times in ten, but another choice of orbitals often changes a share by 10 to 60% of itself, and typically moves a centre by 0.1 eV, or by 0.3 for an early metal's d and 0.7 for a metal's p."}, "notes": ["Our DFT code projects the states on free atoms' orbitals, made orthogonal by Löwdin's method, and our own script averages over energy, so counts and shares are approximate.", "A shell's centre is the mean energy of the middle 80% of its filled states, over all its element's atoms, and its marks are the means around their 10% and 90% points. Its count includes its share of the bonds, so a formally empty shell has one too.", "Energies are from the Fermi level, and states are counted down to −12 eV, or −17 for La 5d, Sn 5s and Sn 5p. A shell may have gaps between its marks, so its centre is a mean and needn't be a level. Weight in a distant band can pull a mark far out, and the centre too.", "Densities of states are of both spins, and are converged to about 5%, except beside narrow peaks and in dips. Those at the Fermi level are averaged over about 0.1 eV, so beside a steep edge they take in its tail.", "The rest of the states lies in shells that aren't named, such as most elements' outer s, or in no orbital, as between the atoms. Most metals' empty p shells aren't projected on, so their neighbours' counts and shares take in part of that weight.", "The d shell of La is wide enough to take in part of the neighbours' states, so its weight in the filled states and at the Fermi level can be too high.", "The f shell of La is empty in the free atom, so its count is mixed in from other states, and its weight in the filled states and at the Fermi level depends much on the projection.", "These states are calculated without spin–orbit coupling, which would split Sn 5p.", "The remaining notes are on the crystal's structure and ground state.", "r²SCAN puts the magnetic metals Cr, Fe and Co too low in energy beside many of their compounds, so one that has been made can seem unstable, most of all where that element is among its competing phases.", "r²SCAN can give a metal moments that are too large, or that the real one lacks, and can choose the wrong order."], "caution": "The crystal's structure or ground state is in some doubt; see the notes after the results.", "structure": {"cell": {"a": 11.977, "b": 4.619, "c": 8.997, "beta": 106.58}, "sites": [["La", "2a", 0, 0, 0], ["La", "4i", 0.374, 0, 0.3117], ["Fe", "4i", 0.3027, 0, 0.6296], ["Sn", "4i", 0.0963, 0, 0.3934], ["Sn", "4i", 0.292, 0, 0.92]], "relaxed_in": "r²SCAN", "starting_structure": "a guess, made by putting other elements into a structure that a learned potential had relaxed, and scaling its cell"}, "values": {"filled_shells": {"La 5d": {"electrons_per_atom": 2.2, "centre_eV": -1.99, "lower_mark_eV": -6.5, "upper_mark_eV": -0.3}, "La 4f": {"electrons_per_atom": 0.1, "centre_eV": -1.46, "lower_mark_eV": -4.4, "upper_mark_eV": -0.2}, "Fe 3d": {"electrons_per_atom": 6.7, "centre_eV": -2.59, "lower_mark_eV": -3.8, "upper_mark_eV": -0.5}, "Sn 5s": {"electrons_per_atom": 1.4, "centre_eV": -7.46, "lower_mark_eV": -8.7, "upper_mark_eV": -4.3}, "Sn 5p": {"electrons_per_atom": 2.9, "centre_eV": -2.24, "lower_mark_eV": -4.5, "upper_mark_eV": -0.8}}, "states_at_the_fermi_level_per_eV_per_atom": 0.53, "mean_states_per_eV_per_atom_in_ranges_from_the_fermi_level": {"−1.5 to 0 eV": 0.81, "−0.3 to 0 eV": 0.68, "0 to 0.3 eV": 0.46, "0 to 1.5 eV": 0.71}, "shares_at_the_fermi_level_percent": {"La 5d": 39, "Fe 3d": 35, "Sn 5p": 15, "La 4f": 4, "Sn 5s": 1, "the rest": 5}, "states_at_the_fermi_level_per_eV_per_atom_of_its_element": {"La 5d": 0.61, "La 4f": 0.058, "Fe 3d": 0.84, "Sn 5s": 0.017, "Sn 5p": 0.18}}, "ground_state": {"method": "r²SCAN", "program": "our DFT code", "energy_above_hull_meV_per_atom": 128, "magnetic_order": "antiferromagnetic"}, "notes_on_the_results": {"notes": ["Within 1.5 eV of the Fermi level the density of states, per eV and atom and averaged over about 0.1 eV, is highest (1.08) at the upper end of that range. Within 1.5 eV of the Fermi level it is lowest (0.45) at +0.15 eV.", "The remaining notes are on the crystal's structure and ground state.", "Started from a learned potential's guess instead, DFT relaxes the crystal into another form, with space group P-1 and 26.49 Å³ per atom, which is 11 meV per atom lower, and which the energy above the hull doesn't count.", "In its magnetic order, a distortion strains the crystal by up to 0.3%, which is averaged out in the structure that is given."]}, "run_times": {"this_property": ["Our DFT code, r²SCAN single point with density of states (18 atoms, 96 k-points, 704-point k-mesh for the density of states, spin-polarised): 4.4 min on 16 vCPUs (AMD EPYC)."]}}